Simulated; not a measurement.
{"series": "Co(CH2CHCH2)(CO)3* + H* → Co(CO)3* + CH3CHCH2* on CoSi(100)", "what_changes": "the layer that covers the face", "about": "These values are gathered from the members' own records, and the series may have further members that aren't given here. A pair of members is compared in the methods that have both. The methods disagree on it if two put it in opposite orders, each by more than any stated margin, and it's otherwise too close to tell if one is within that margin. Signs are counted likewise. A percentage is null where the mean size is within the margin. Agreement between methods doesn't show that they're right.", "quantities": [{"quantity": "the top above the reactants, in eV", "methods_and_checks": ["Plane-wave PAW DFT. rev-vdW-DF2 made the structures and vibrations, from starts that learned potentials proposed, and r²SCAN+rVV10, optB88-vdW and RPBE are single points on those structures. optB88-vdW is close kin to rev-vdW-DF2, so their agreement shows little. RPBE has no dispersion, so it binds large fragments too weakly, to the slab and to each other. A star marks what is adsorbed. Energies are electronic, with no zero-point energy unless they say so. PET-MAD ran with D3 dispersion. A covered cell keeps its whole layer, and no barrier to getting through that is counted. Against 15 barriers of small molecules on Ru, Rh, Ir and NiAl, derived from measurements (three are those of functionals that match molecular beams, one of them RPBE), the mean absolute error was 0.41 eV (46% of the mean size) in rev-vdW-DF2, 0.50 (55%) in r²SCAN+rVV10, 0.35 (39%) in optB88-vdW and 0.16 (18%) in RPBE. On average rev-vdW-DF2 put the 7 from the gas 0.56 eV (77%) too low, the 5 splittings on the surface 0.29 eV (31%) too low and the 3 recombinations 0.28 eV (22%) too high. In rev-vdW-DF2, 29 differences between them of over 0.2 eV (0.87 on average) were 58% off, and 86% had the right sign. So rev-vdW-DF2 missed our pass mark (0.2 eV and 25%, with differences under 50% off and 85% right in sign). RPBE met it. Trends between faces are barely tested. No measured case had a halogen, a precursor or a large ligand, or was on Mo or a silicide. That check is of clean faces. Among spectators only two values were checked, water's binding among O on Ru and CO's barrier to burning among O on Rh (with 0.44 of a layer, against the measured 0.5), and the mean absolute error was 0.18 eV (20% of the mean size) in rev-vdW-DF2, 0.33 (37%) in r²SCAN+rVV10, 0.18 (21%) in optB88-vdW and 0.27 (30%) in RPBE. These are too few for a pass."], "members": [{"member": "none", "rev-vdW-DF2": 0.81, "r²SCAN+rVV10": 0.96, "optB88-vdW": 0.76, "RPBE": 0.65}, {"member": "H*, 24 in the cell, or 15.4 a nm²", "note": "On the lowest proposed path DFT couldn't converge this step's saddle, so the barrier is only an estimate, which may be too high or too low. Its own record lists doubts.", "r²SCAN+rVV10": 1.2, "optB88-vdW": 0.82, "RPBE": 0.7}]}]}